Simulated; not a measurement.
{"formula": "CsAlS3", "space_group": "Cc", "property": "spin–orbit splittings at the band edges", "method": {"name": "r²SCAN with spin–orbit coupling", "program": "dft", "known_error": "In our tests on 11 semiconductors with no atom heavier than tellurium, r²SCAN's split-off energies were typically 5% under the measured ones (in Carrier and Wei, arXiv:cond-mat/0403409), while its gaps are usually too narrow, and its spin splittings have had only one test against measurement (Sakano et al., arXiv:1205.3005)."}, "notes": ["The bands, and so the gap, were made self-consistent with spin–orbit coupling, with no atom moved.", "Coordinates of k are in the reciprocal axes of the conventional cell.", "The remaining notes are on the crystal's structure and ground state.", "The gap in r²SCAN+rVV10 is typically 20 to 30% too narrow, by our tests."], "values": {"r²SCAN_gap_without_the_coupling_eV": 2.83, "r²SCAN_gap_with_the_coupling_eV": 2.83, "valence_top_at": "Γ", "conduction_bottom_at": "near k = (0.13, 0, 0.28)", "valence_spin_splitting_meV": 0, "valence_spin_splitting_coefficient_α_eV_Å": "under 0.05", "conduction_spin_splitting_meV": 6}, "structure": {"cell": {"a": 7.617, "b": 12.603, "c": 6.337, "beta": 109.69}, "sites": [["Cs", "4a", 0, 0.1644, 0], ["Al", "4a", 0.0463, 0.4806, 0.6166], ["S", "4a", 0.2164, 0.4251, 0.9582], ["S", "4a", 0.2917, 0.0772, 0.6167], ["S", "4a", 0.4395, 0.1655, 0.9058]], "relaxed_in": "r²SCAN+rVV10", "starting_structure": "a calculated one from the Alexandria database"}, "ground_state": {"method": "r²SCAN+rVV10", "program": "dft", "energy_above_hull_meV_per_atom": 30, "magnetic_order": "none"}, "notes_on_the_results": {"notes": ["Without the coupling, neither edge is a threefold level that lies clear of the other bands, so no split-off energy is given.", "Spins at the valence edge: the band's two branches lie within 1 meV of each other. Near Γ they have no splitting that is linear in k, or one with a coefficient under 0.05 eV Å. The fit gives about 0.007, which is too small to be resolved here.", "Spins at the conduction edge: the band's two branches lie 6.3 meV apart. The edge is a valley away from the k-points at which time reversal makes them meet, so it has no linear coefficient.", "The remaining notes are on the crystal's structure and ground state.", "Another structure of this formula, one built by analogy with a form of CsGaS₃, in space group P2_1/c, lies 9 meV per atom below the crystal."]}, "run_times": {"this_property": ["r²SCAN single point, 2 runs (10 atoms): 4 s (30 k-points) and 9 s (150 k-points) on 4 vCPUs (AMD EPYC).", "r²SCAN single point with band energies, 2 runs (10 atoms, 30 k-points): 6 s (bands at 34 k-points) and 23 s (bands at 65 k-points) on 4 vCPUs.", "r²SCAN+SOC single point with band energies (10 atoms, 30 k-points, with a search for the band edges over many further k-points): 34 s on 16 vCPUs (Intel Xeon).", "Together these used 12 vCPU-minutes."]}}